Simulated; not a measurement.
{"formula": "SrCa2Pt2", "space_group": "Cmc2_1", "property": "Bader charges", "method": {"name": "r²SCAN, with Bader's analysis of the density", "program": "our DFT code", "known_error": "In our tests on over 100 crystals, our DFT code's and VASP's mean charges of an element differed by 0.01 e in the median, and by about 0.3 e at most, in perchlorates, where our DFT code's match a calculation with all the electrons."}, "notes": ["Sites are numbered by element in the order of the structure's list, and are given only where an element's atoms differ by 0.05 e or more.", "A Bader charge is not an oxidation state: in a salt it's usually smaller, and in an alloy it also counts how the atoms share the space.", "Our own script averages the atoms' charges, and gives any maximum of the density on a bond between two like atoms of a non-metal or metalloid to those atoms.", "Electrons between the atoms, as in an electride, count as an atom's unless the density has a maximum there.", "The values leave out spin–orbit coupling."], "structure": {"cell": {"a": 4.362, "b": 13.594, "c": 9.079}, "sites": [["Sr", "4a", 0, 0.0937, 0], ["Ca", "4a", 0, 0.1852, 0.3815], ["Ca", "4a", 0, 0.3854, 0.1502], ["Pt", "4a", 0, 0.2643, 0.6823], ["Pt", "4a", 0, 0.4445, 0.8329]], "relaxed_in": "r²SCAN", "starting_structure": "a calculated one from the Alexandria database"}, "values": {"mean_charges_e": {"Sr": 1.35, "Ca": 1.28, "Pt": -1.95}, "charges_of_unlike_sites_e": {"Pt1": -2.03, "Pt2": -1.86}, "mean_basin_volumes_Å3": {"Sr": 22.1, "Ca": 15.1, "Pt": 41.2}}, "ground_state": {"method": "r²SCAN", "program": "our DFT code", "energy_above_hull_meV_per_atom": 60, "magnetic_order": "none"}, "run_times": {"this_property": ["Our DFT code, r²SCAN single point with Bader charges (10 atoms, 400 k-points): 20 s on 16 vCPUs (AMD EPYC)."]}}